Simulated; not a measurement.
{"formula": "Ag2InBS4", "space_group": "I-4", "property": "point defect", "of": {"defect": "S vacancy"}, "method": {"name": "HSE06 supercell at one k-point, with the atoms held where r²SCAN left them after a search in PBEsol, and corrected for its size", "program": "VASP 6.6.1, with our DFT code for the band gap and the permittivities, and pydefect 0.10.1 for the correction", "known_error": "Seven anion vacancies' levels were 0.5 eV from measured ones on average."}, "notes": ["Charges from +2 to 0 were calculated, in a supercell of 48 atoms whose images lie 10.3 Å apart. There, at one mean-value k-point, away from Γ, VASP relaxed five defect structures with PBEsol, and then, with r²SCAN, the best at each charge that the defect held. A relaxation stops, often at its first step in the second functional, once it is predicted to gain under 4 meV more in the first or 8 meV in the second, and that gain is counted. One that runs out of steps may have up to 50 meV left. The size correction (after Kumagai and Oba) uses a static permittivity of 9.6 to 10.1 by axis.", "The remaining notes are on the crystal's structure and ground state.", "r²SCAN puts Cu's and Ag's filled d levels too high, so such a compound's gap is typically 0.6 to 1.1 eV too narrow, and can close."], "caution": "Some of these results are doubtful; see the notes after them.", "structure": {"cell": {"a": 5.657, "c": 10.108}, "sites": [["Ag", "2a", 0, 0, 0], ["Ag", "2c", 0, 0.5, 0.25], ["In", "2b", 0, 0, 0.5], ["B", "2d", 0, 0.5, 0.75], ["S", "8g", 0.1993, 0.2954, 0.6437]], "relaxed_in": "r²SCAN", "starting_structure": "a calculated one, made by putting other elements into a structure from the Materials Project or the Crystallography Open Database and relaxing it with the learned potential PET-OMat"}, "values": {"host_band_gap_eV": 2.15, "stable_charges": null, "transition_levels": [{"charges": "+2/0", "above_valence_band_eV": 0.55, "below_conduction_band_eV": 1.6}]}, "ground_state": {"method": "r²SCAN", "program": "our DFT code", "energy_above_hull_meV_per_atom": 23, "magnetic_order": "none"}, "notes_on_the_results": {"notes": ["VASP then ran HSE06 on three of the defect's structures and on the perfect cell, with the atoms held. Those are the states that were stable in r²SCAN or might become so, and the hybrid hasn't tested any other charge. The valence-band top is the perfect cell's highest level, moved by r²SCAN's step from its k-point to the true top, and the gap of 2.1 eV is HSE06's by our DFT code.", "The study in r²SCAN has these doubts. A separate search, for the crystal's doping limits, found this defect lower, with a formation energy at the valence-band top of 5.25 eV at a charge of −2. So which charges are stable isn't settled, nor is any level or energy that this undercuts. The hybrid ran only on its structures, so a level beside a charge of −2 isn't settled here either.", "As the Fermi level rises through the gap, the defect's charge seems to go from +2 to 0. (+2/0) lies 0.55 eV above the valence-band top and 1.60 eV below the conduction-band bottom. It takes more than one electron at once (negative U), and there the charge +1 lies 0.94 eV higher. No negative state was found to be stable in the gap.", "Counting from the valence-band top, the study from r²SCAN's energies, in the same gap, has (+2/0) at 0.44 eV.", "At a charge of +2, its nearest B (at first 1.94 Å away) moves about 0.55 Å outwards. At a charge of 0, its nearest B (at first 1.94 Å away) moves about 0.65 Å outwards.", "No run was made at a negative charge, since the search stops where PBEsol shows no level of the defect's own for more electrons, so such a state isn't ruled out. Not every starting structure settled in the search for a distortion that traps an electron at a charge of +2, so a lower state at a charge of +1 may have been missed."]}, "run_times": {"this_property": ["Our DFT code, r²SCAN single point (8 atoms, 4×4×4 k-mesh): 4 s on 4 vCPUs (AMD EPYC 9R45).", "Our DFT code, HSE06 single point with band energies (8 atoms, 5×5×5 k-mesh, bands at 2 k-points): 61 s on 16 vCPUs (AMD EPYC).", "Our DFT code, r²SCAN single point with band energies (8 atoms, 5×5×5 k-mesh, bands at 4 k-points): 8 s on 4 vCPUs (AMD EPYC).", "Our DFT code, r²SCAN DFPT Γ-point phonons, permittivity and Born charges with their ground state (8 atoms, 5×5×5 k-mesh, further k-points of its own for the field's response): 37 s on 16 vCPUs (AMD EPYC).", "pydefect, finite-size charge corrections, 11 runs: 2 to 4 s each on 4 vCPUs, summing to 30 s.", "Its runs, timed or not, include those on the perfect crystal, and the semilocal search for the defect's structures."]}}